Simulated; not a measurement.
{"material": "amorphous SiO₂/largely crystalline HfO₂ with an oxide layer of 75% Ac and 25% Pm", "family": "dipole layers between amorphous silica and largely crystalline hafnia", "design": {"dopant": "Ac", "codopant": "Pm", "share": 25}, "added_cations_1e14_per_cm2": {"Ac": 5.44, "Pm": 1.81}, "method": "Learned potentials made this structure. NEP89 quenched the two films, and PET-MAD relaxed them, and then, with every mass set to 25 u, melted the middle of the stack at 5000 K, held it at 3200 K for 4.5 ps, cooled it to 1400 K in 9 ps and then to 100 K, and relaxed it. r²SCAN in our DFT code at 500 eV (PAW, Γ point, dipole correction) then relaxed it for up to 12 steps, towards 0.12 eV/Å. Atoms tagged 0 stayed where the potentials put them, and those tagged 2 moved as one body. The undoped stacks' and crystalline oxides' values were calculated beforehand in our DFT code, with the same PAW files. A threshold shift is the vacuum step of a blank, which is the same stack with a layer of HfO₂, less this stack's. The learned potential is poor for open 4f shells, so it melted La in place of Pm, and only the DFT relaxation tells the two apart. There Pm is trivalent, with its 4f electrons held in the core, so their levels are left out of the gap.", "check_against_measurements": "This method missed its check: for six elements, differences between mean shifts were 0.32 V off, where 0.25 was allowed and predicting no change gives 0.44. That supports a large change's direction, and not its size. The other quantities are unchecked. No measured shift was compared for Ac. No measured shift was compared for Pm.", "limits": "There is no silicon channel, gate metal or fixed charge, and the layer was put at the interface by hand. The potentials have no explicit long-range electrostatics. PET-MAD's energies favour large dipoles more than r²SCAN's do, so it probably exaggerates differences between layers. The slab's free faces can set its gap. The melt's height is fixed by an assumed volume for each oxide, which the added thickness mostly repeats.", "note": "This is one small glass. Its step scatters from glass to glass by 0.6 to 1.2 V, depending on the layer, so only the mean of many is a prediction. A state's shares are as our DFT code divides it among the atoms, and another division would give other shares.", "caution": "Some of these results are doubtful; see the notes after them.", "zero_of_the_shifts": "The blank only adds HfO₂ to HfO₂, which should shift nothing, yet its vacuum step lies 0.26 ± 0.05 V from that of the stack with no layer, for an unknown cause. So the zero of these shifts is unsure by about that much, and those from the blank were mostly more negative than the measured ones.", "threshold_shift_of_all_cells_V": {"mean": -0.536, "standard_error": 0.059, "cells": 127, "mean_from_the_stack_with_no_layer": -0.267}, "r2SCAN": {"vacuum_step_hafnia_less_silica_eV": -1.588, "slab_gap_eV": 3.975, "highest_filled_state_shares": {"O": 0.95, "Si": 0.02, "Hf": 0.0, "Pm": 0.01, "Ac": 0.02}, "lowest_empty_state_shares": {"O": 0.41, "Si": 0.0, "Hf": 0.59, "Pm": 0.0, "Ac": 0.0}, "threshold_shift_V": -0.318, "largest_force_left_eV_per_angstrom": 0.116, "dopants": {"Ac": {"effective_coordination_number": 5.86, "oxygen_bond_angstrom": 2.548, "share_of_its_oxygens_on_Si": 0.38, "share_of_its_oxygens_on_Hf": 0.69}, "Pm": {"effective_coordination_number": 4.79, "oxygen_bond_angstrom": 2.341, "share_of_its_oxygens_on_Si": 0.6, "share_of_its_oxygens_on_Hf": 0.3}}, "Si_O_Si_bridges": 42, "oxygens_on_one_Si": 12, "O_O_bonds": 0}, "structure_from_the_learned_potentials": {"cell_angstrom": [10.5, 10.5, 30.0], "elements": "O O O O O Si O Si O O O O Si O Si O Si O Si O O O O Si O Si Si Si O Si O O O Si O Si Si O Si Si O O Si O O Si O Si O O O O O O O Si Si O O O O Si O O O O O O Si O O Si O Hf O O O O Hf Hf O O Hf O O Hf O O Hf O Hf O O O O O Hf O Hf O O O O O O O Hf O O O Hf Hf Hf O O Hf O Hf Hf O O O Hf Hf Hf O O O O O O Hf Hf Hf O O Hf O O O O O O Hf O Pm Ac Pm O O Ac O O O O O O O Ac O Ac O Ac Ac", "tags": "00010111010101100110000000010110111000000010110111001100010111111011110112222121121122112121222212112222122121122112121222111122211211121111121211111111111111111111", "positions_angstrom": [[1.98, 3.914, 8.115], [7.871, 2.614, 8.233], [5.545, 5.747, 6.737], [5.572, 8.571, 10.716], [4.013, 0.08, 6.157], [0.899, 8.063, 13.39], [6.243, 3.793, 10.757], [0.951, 5.486, 11.834], [9.98, 6.447, 5.355], [0.611, 7.08, 12.122], [4.756, 4.007, 8.505], [8.485, 1.535, 10.525], [0.583, 4.335, 8.845], [7.545, 9.709, 9.62], [4.145, 9.002, 11.343], [0.914, 9.46, 9.094], [7.845, 2.907, 6.618], [1.344, 9.559, 12.812], [2.092, 10.39, 9.649], [8.814, 4.104, 6.097], [8.344, 1.584, 5.782], [6.611, 7.559, 8.414], [1.002, 4.284, 5.701], [5.262, 9.753, 6.773], [1.362, 9.98, 6.581], [8.335, 0.04, 6.305], [10.143, 5.045, 6.196], [0.432, 0.222, 12.042], [5.351, 8.254, 6.15], [7.813, 4.441, 14.492], [2.017, 7.795, 14.511], [2.798, 0.661, 8.408], [7.454, 6.134, 11.612], [8.232, 10.489, 10.872], [2.892, 1.759, 13.379], [9.176, 7.733, 5.994], [5.084, 4.227, 6.935], [10.095, 8.07, 7.29], [2.203, 3.553, 6.527], [0.196, 9.522, 7.646], [6.27, 3.27, 6.367], [4.989, 9.603, 8.36], [4.138, 1.673, 12.323], [9.394, 0.018, 7.56], [10.381, 1.263, 13.13], [4.751, 3.903, 10.166], [2.123, 1.965, 6.222], [3.906, 6.021, 12.21], [4.982, 5.762, 13.364], [3.999, 2.583, 10.916], [6.756, 10.362, 6.644], [8.835, 9.25, 5.376], [3.73, 7.683, 12.189], [4.209, 10.401, 12.207], [10.26, 2.956, 9.017], [2.582, 0.539, 6.809], [6.294, 7.138, 6.867], [3.089, 9.266, 10.201], [7.734, 7.048, 6.186], [5.508, 1.961, 13.068], [8.654, 4.125, 10.446], [7.481, 4.567, 11.468], [7.732, 3.863, 12.964], [0.043, 4.558, 12.739], [1.453, 0.773, 10.867], [10.331, 5.324, 7.798], [4.217, 5.345, 10.749], [0.932, 5.116, 10.247], [8.761, 2.791, 9.556], [9.096, 3.814, 15.25], [3.7, 4.014, 6.119], [6.189, 8.879, 9.249], [8.553, 10.345, 20.492], [1.788, 7.325, 23.117], [5.285, 0.642, 24.645], [0.037, 0.956, 22.818], [5.284, 3.449, 24.583], [0.999, 5.2, 16.718], [8.788, 2.075, 23.112], [3.629, 1.272, 20.421], [1.74, 4.122, 20.393], [1.785, 0.643, 24.64], [1.857, 0.712, 17.703], [3.231, 2.284, 18.709], [5.289, 8.702, 24.591], [5.289, 7.326, 23.121], [7.233, 2.814, 18.609], [8.744, 0.006, 17.294], [3.538, 9.991, 24.216], [2.258, 7.113, 20.884], [0.039, 9.993, 24.214], [6.526, 0.29, 18.933], [3.537, 0.957, 22.825], [8.788, 5.89, 24.642], [5.283, 5.889, 24.644], [7.042, 8.734, 22.64], [0.172, 2.806, 20.465], [0.037, 6.209, 22.823], [8.462, 1.062, 18.946], [5.194, 7.422, 21.004], [1.786, 5.889, 24.638], [3.537, 6.21, 22.822], [1.784, 3.45, 24.577], [7.037, 6.21, 22.829], [5.321, 2.269, 20.973], [3.531, 3.479, 22.627], [0.035, 4.738, 24.207], [7.125, 8.148, 19.228], [0.037, 8.73, 22.636], [7.367, 10.27, 12.214], [1.715, 3.988, 18.102], [3.534, 4.739, 24.209], [5.286, 2.075, 23.116], [1.808, 1.733, 21.093], [7.635, 6.054, 14.679], [7.039, 9.992, 24.221], [6.103, 0.982, 15.84], [1.786, 2.074, 23.109], [5.991, 6.504, 19.221], [1.791, 8.7, 24.586], [8.786, 3.451, 24.581], [0.032, 3.48, 22.624], [9.625, 9.187, 16.052], [6.882, 3.627, 20.441], [3.217, 5.296, 20.716], [6.342, 6.17, 17.265], [7.036, 3.484, 22.63], [7.038, 0.96, 22.831], [8.789, 8.702, 24.594], [9.734, 7.597, 17.086], [1.02, 10.024, 16.27], [7.036, 4.74, 24.214], [6.793, 9.543, 20.57], [3.562, 8.585, 20.323], [7.624, 5.368, 19.728], [8.792, 0.643, 24.642], [5.436, 5.926, 15.351], [3.921, 4.973, 16.115], [8.687, 2.507, 20.852], [3.027, 5.441, 18.682], [6.48, 3.931, 15.313], [3.546, 8.733, 22.635], [5.143, 4.816, 20.199], [8.789, 7.329, 23.122], [10.329, 4.01, 18.845], [3.172, 9.997, 14.604], [2.585, 7.008, 16.818], [7.379, 1.313, 14.016], [7.791, 9.314, 15.065], [4.719, 7.842, 15.524], [8.962, 5.4, 17.401], [9.979, 8.291, 14.128], [2.451, 5.346, 12.54], [1.623, 2.468, 16.698], [3.585, 0.24, 16.714], [4.816, 10.128, 20.805], [2.616, 10.179, 19.392], [4.311, 7.898, 18.596], [0.932, 3.151, 14.34], [9.702, 9.883, 11.313], [5.188, 2.689, 17.032], [0.132, 1.392, 18.978], [6.191, 9.358, 16.995], [7.832, 7.924, 12.999]]}, "structure_after_r2SCAN": {"cell_angstrom": [10.5, 10.5, 30.0], "elements": "O O O O O Si O Si O O O O Si O Si O Si O Si O O O O Si O Si Si Si O Si O O O Si O Si Si O Si Si O O Si O O Si O Si O O O O O O O Si Si O O O O Si O O O O O O Si O O Si O Hf O O O O Hf Hf O O Hf O O Hf O O Hf O Hf O O O O O Hf O Hf O O O O O O O Hf O O O Hf Hf Hf O O Hf O Hf Hf O O O Hf Hf Hf O O O O O O Hf Hf Hf O O Hf O O O O O O Hf O Pm Ac Pm O O Ac O O O O O O O Ac O Ac O Ac Ac", "tags": "00010111010101100110000000010110111000000010110111001100010111111011110112222121121122112121222212112222122121122112121222111122211211121111121211111111111111111111", "positions_angstrom": [[1.98, 3.914, 8.115], [7.871, 2.614, 8.233], [5.545, 5.747, 6.737], [5.573, 8.574, 10.708], [4.013, 0.08, 6.157], [0.866, 8.151, 13.194], [6.179, 3.677, 10.675], [0.844, 5.603, 11.764], [9.98, 6.447, 5.355], [0.653, 7.234, 11.871], [4.756, 4.007, 8.505], [8.456, 1.578, 10.51], [0.583, 4.335, 8.845], [7.528, 9.738, 9.566], [4.13, 8.964, 11.333], [0.914, 9.46, 9.094], [7.845, 2.907, 6.618], [1.294, 9.681, 12.731], [2.068, 10.425, 9.648], [8.814, 4.104, 6.097], [8.344, 1.584, 5.782], [6.611, 7.559, 8.414], [1.002, 4.284, 5.701], [5.262, 9.753, 6.773], [1.362, 9.98, 6.581], [8.335, 0.04, 6.305], [10.143, 5.045, 6.196], [0.36, 0.316, 11.96], [5.351, 8.254, 6.15], [7.681, 4.388, 14.362], [2.0, 7.835, 14.271], [2.798, 0.661, 8.408], [7.201, 6.087, 11.483], [8.201, 10.53, 10.82], [2.899, 1.694, 13.378], [9.176, 7.733, 5.994], [5.084, 4.227, 6.935], [10.095, 8.07, 7.29], [2.203, 3.553, 6.527], [0.196, 9.522, 7.646], [6.27, 3.27, 6.367], [4.989, 9.603, 8.36], [4.123, 1.621, 12.301], [9.394, 0.018, 7.56], [10.267, 1.359, 13.014], [4.676, 3.806, 10.142], [2.123, 1.965, 6.222], [3.793, 5.945, 12.128], [4.871, 5.649, 13.254], [3.921, 2.474, 10.858], [6.756, 10.362, 6.644], [8.835, 9.25, 5.376], [3.664, 7.595, 12.043], [4.212, 10.312, 12.278], [10.26, 2.956, 9.017], [2.582, 0.539, 6.809], [6.294, 7.138, 6.867], [3.09, 9.343, 10.214], [7.734, 7.048, 6.186], [5.521, 1.988, 12.915], [8.591, 4.178, 10.379], [7.36, 4.528, 11.377], [7.626, 3.8, 12.846], [-0.197, 4.865, 12.695], [1.388, 0.866, 10.793], [10.331, 5.324, 7.798], [4.09, 5.226, 10.696], [0.903, 5.125, 10.217], [8.754, 2.824, 9.546], [8.938, 3.698, 15.112], [3.7, 4.014, 6.119], [6.183, 8.882, 9.242], [8.344, 10.388, 20.266], [1.538, 7.294, 22.852], [5.035, 0.611, 24.379], [-0.213, 0.924, 22.553], [5.034, 3.418, 24.317], [0.843, 5.084, 16.392], [8.538, 2.044, 22.847], [3.383, 1.237, 20.18], [1.529, 4.093, 20.17], [1.535, 0.611, 24.374], [1.69, 0.69, 17.461], [2.997, 2.274, 18.502], [5.039, 8.671, 24.325], [5.038, 7.295, 22.856], [7.017, 2.781, 18.346], [8.631, -0.066, 17.093], [3.288, 9.96, 23.951], [1.996, 7.109, 20.647], [-0.211, 9.962, 23.949], [6.328, 0.26, 18.674], [3.287, 0.925, 22.559], [8.538, 5.859, 24.377], [5.033, 5.857, 24.379], [6.791, 8.703, 22.374], [-0.06, 2.795, 20.193], [-0.213, 6.177, 22.557], [8.258, 1.05, 18.673], [4.918, 7.348, 20.772], [1.536, 5.858, 24.372], [3.287, 6.178, 22.557], [1.534, 3.418, 24.312], [6.787, 6.179, 22.564], [5.084, 2.224, 20.728], [3.281, 3.448, 22.362], [-0.215, 4.707, 23.941], [6.962, 8.115, 19.109], [-0.213, 8.698, 22.371], [7.33, 10.298, 12.142], [1.519, 3.945, 17.846], [3.283, 4.708, 23.943], [5.036, 2.043, 22.85], [1.56, 1.703, 20.846], [7.555, 6.006, 14.544], [6.788, 9.961, 23.955], [5.973, 0.85, 15.522], [1.536, 2.043, 22.843], [5.798, 6.496, 19.016], [1.54, 8.669, 24.32], [8.536, 3.42, 24.316], [-0.218, 3.449, 22.358], [9.553, 9.14, 15.854], [6.639, 3.58, 20.149], [2.986, 5.292, 20.434], [6.252, 6.319, 17.062], [6.785, 3.452, 22.364], [6.787, 0.929, 22.565], [8.539, 8.67, 24.329], [9.807, 7.553, 16.87], [0.947, 9.966, 16.037], [6.785, 4.709, 23.948], [6.587, 9.59, 20.324], [3.329, 8.558, 20.068], [7.405, 5.329, 19.505], [8.542, 0.612, 24.376], [5.295, 5.911, 15.213], [3.795, 4.955, 15.963], [8.457, 2.504, 20.6], [2.743, 5.446, 18.445], [6.347, 3.927, 15.203], [3.296, 8.702, 22.369], [4.904, 4.777, 19.904], [8.538, 7.297, 22.857], [10.135, 3.994, 18.583], [3.071, 9.976, 14.469], [2.319, 7.028, 16.586], [7.34, 1.29, 13.863], [7.736, 9.218, 14.889], [4.543, 7.833, 15.31], [8.754, 5.408, 17.179], [9.956, 8.288, 13.947], [2.312, 5.33, 12.504], [1.499, 2.428, 16.441], [3.46, 0.28, 16.532], [4.582, 10.089, 20.569], [2.382, 10.149, 19.162], [4.108, 7.855, 18.38], [0.853, 3.335, 14.195], [9.674, 9.922, 11.224], [4.914, 2.534, 16.692], [-0.061, 1.398, 18.707], [6.072, 9.249, 16.741], [7.816, 7.869, 12.816]]}, "notes_on_the_results": {"known_limit": "Where our DFT code holds a lanthanide's 4f shell in the core, it uses pslibrary's PAW files with an added f projector. That projector was set by agreement with VASP, so a repeat in VASP isn't wholly independent. "}, "run_times": ["melt and quench of 2 cells with the learned potential PET-MAD, 64 runs (164 atoms): 2,032 to 6,404 s each on 4 vCPUs (AMD EPYC, Intel Xeon).", "r²SCAN relaxation in our DFT code, 127 runs (164 atoms): 385 to 2,608 s each on 16 vCPUs (AMD EPYC, Intel Xeon).", "HSE06 single point in our DFT code, 4 runs (164 atoms): 927 to 1,540 s each on 16 vCPUs (AMD EPYC)."]}